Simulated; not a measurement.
{"formula": "GaAlO3", "space_group": "Pna2_1", "property": "Bader charges", "method": {"name": "r²SCAN, with Bader's analysis of the density", "program": "our DFT code", "known_error": "In our tests on over 100 crystals, our DFT code's and VASP's mean charges of an element differed by 0.01 e in the median, and by about 0.3 e at most, in perchlorates, where our DFT code's match a calculation with all the electrons."}, "notes": ["Sites are numbered by element in the order of the structure's list, and are given only where an element's atoms differ by 0.05 e or more.", "A Bader charge is not an oxidation state: in a salt it's usually smaller, and in an alloy it also counts how the atoms share the space.", "Our own script averages the atoms' charges, and gives any maximum of the density on a bond between two like atoms of a non-metal or metalloid to those atoms.", "The remaining notes are on the crystal's structure and ground state.", "The gap in r²SCAN is typically 20 to 30% too narrow, by our tests."], "values": {"mean_charges_e": {"Ga": 1.98, "Al": 2.59, "O": -1.52}, "charges_of_unlike_sites_e": {"O1": -1.53, "O2": -1.42, "O3": -1.49, "O4": -1.7, "O5": -1.57, "O6": -1.42}, "mean_basin_volumes_Å3": {"Ga": 7.5, "Al": 3.3, "O": 12.3}}, "structure": {"cell": {"a": 4.94, "b": 8.513, "c": 9.063}, "sites": [["Ga", "4a", 0.1811, 0.1495, 0], ["Ga", "4a", 0.1848, 0.8421, 0.1862], ["Al", "4a", 0.1787, 0.4659, 0.2016], ["Al", "4a", 0.1888, 0.1576, 0.4093], ["O", "4a", 0.0175, 0.6793, 0.0592], ["O", "4a", 0.0301, 0.3359, 0.0597], ["O", "4a", 0.0372, 0.0126, 0.5605], ["O", "4a", 0.1491, 0.8308, 0.8223], ["O", "4a", 0.1511, 0.5073, 0.7909], ["O", "4a", 0.1685, 0.155, 0.7954]], "relaxed_in": "r²SCAN", "starting_structure": "a calculated one from the Materials Project"}, "ground_state": {"method": "r²SCAN", "program": "our DFT code", "energy_above_hull_meV_per_atom": 30, "magnetic_order": "none"}, "run_times": {"this_property": ["Our DFT code, r²SCAN single point with Bader charges (40 atoms, 108 k-points): 25 s on 16 vCPUs (AMD EPYC)."]}}